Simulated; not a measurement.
{"series": "A molecule breaks one of a surface atom's bonds (the etchant: X₂; the proton's relay: none; the surface: Si(100)-(2×1), with one X on each dimer atom; the site: 1; the bond: to *SiX (a dimer bond); the atom's end groups: X; the atom's bonds to the solid: 3; the dopant: P)", "what_changes": "the halogen X", "about": "These values are gathered from the members' own records, and the series may have further members that aren't given here. A pair of members is compared in the methods that have both. The methods disagree on it if two put it in opposite orders, each by more than any stated margin, and it's otherwise too close to tell if one is within that margin. Signs are counted likewise. A percentage is null where the mean size is within the margin. Agreement between methods doesn't show that they're right.", "quantities": [{"quantity": "the reaction energy, in eV", "methods_and_checks": ["Plane-wave PAW DFT on slabs in VASP 6.6.1, with no zero-point terms. A learned potential proposed the structures, r²SCAN+rVV10 converged them, and any other method is a single point on those. Where 17 saddles from the same search were set against experiments, mostly for small molecules on silicon and metals, r²SCAN+rVV10's energy from the gas was off by 0.38 eV on average (70% of their mean size), and too low in 16. Against seven measured activation energies of eliminations from silanes, halodisilanes and germanes in the gas, r²SCAN+rVV10 with zero-point terms was off by 0.18 eV on average (8%), and missed our mark on the changes between like reactions (0.28 eV off, or about 100% of their mean size). On those molecules ωB97M-V (7%) and CCSD(T) (5%) met our marks. The highest step of one atom's removal didn't predict the measured activation energies of eight whole etches of Si and SiO₂, and missed our mark. Three of those, all by halogens or their atoms, had a stage for which no path to a stable product was found, and the other five were off by 0.8 eV on average (about 80%). These checks, and any counts of repeated searches, are from calculations in our DFT code, another code. The quickest 26 of 28 steps that were searched afresh in both codes had the same sort of outcome, though in one a search found only a part of the path. Their r²SCAN+rVV10 barriers and other energies differed by a mean 0.018 eV (under 2%), and by at most 0.05 eV but for two reaction energies (0.13 and 0.28 eV), whose searches probably found different products. The other 2 weren't compared. RPBE has no dispersion term, so can put a state that dispersion binds, as it does a large adsorbed molecule, far too high. The methods' agreement is therefore also counted without it."], "members": [{"member": "F", "note": "Its own record lists a doubt.", "r²SCAN+rVV10": -8.4, "HSE06-D3(BJ)": -8.07, "rev-vdW-DF2": -7.85, "RPBE": -7.12}, {"member": "Cl", "note": "Its own record lists a doubt. A search for the etchant's first reaction there has a record of its own.", "r²SCAN+rVV10": -1.6, "HSE06-D3(BJ)": -1.5, "rev-vdW-DF2": -1.53, "RPBE": -0.05}], "agreement": {"margin": 0.03, "all methods but RPBE": {"on_each_member's_sign": {"agree": 2, "disagree": 0}, "on_each_pair's_order": {"agree": 1, "disagree": 0}}, "all methods": {"on_each_member's_sign": {"agree": 2, "disagree": 0}, "on_each_pair's_order": {"agree": 1, "disagree": 0}}, "HSE06-D3(BJ) against r²SCAN+rVV10": {"on_each_member's_sign": {"agree": 2, "disagree": 0}, "on_each_pair's_order": {"agree": 1, "disagree": 0}, "mean_difference": 0.215, "mean_absolute_difference_as_percent_of_the_mean_size": 4.3, "mean_absolute_difference_in_changes_between_members_as_percent_of_their_mean_size": 3.4}, "rev-vdW-DF2 against r²SCAN+rVV10": {"on_each_member's_sign": {"agree": 2, "disagree": 0}, "on_each_pair's_order": {"agree": 1, "disagree": 0}, "mean_difference": 0.31, "mean_absolute_difference_as_percent_of_the_mean_size": 6.2, "mean_absolute_difference_in_changes_between_members_as_percent_of_their_mean_size": 7.1}, "RPBE against r²SCAN+rVV10": {"on_each_member's_sign": {"agree": 2, "disagree": 0}, "on_each_pair's_order": {"agree": 1, "disagree": 0}, "mean_difference": 1.42, "mean_absolute_difference_as_percent_of_the_mean_size": 28.3, "mean_absolute_difference_in_changes_between_members_as_percent_of_their_mean_size": 4.0}}}]}